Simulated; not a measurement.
{"formula": "La3Rh7Ir2", "space_group": "R-3m", "property": "optical response and colour of a metal", "method": {"name": "r²SCAN", "program": "dft", "known_error": "In our tests on 21 metals, its reflectance near 633 nm missed the measured one by 4 percentage points in the median, but by 19 to 28 in copper, TiN and AuAl₂, and in an earlier test by 38 in VN."}, "notes": ["The spectrum is that of independent particles, without local fields or spin–orbit coupling. The free electrons' damping isn't calculated, but taken as 0.1 eV. The transitions between bands are smeared by 0.1 eV, and their lifetimes, which would smooth peaks and dips, are left out.", "A reflectance is a flat surface's at normal incidence, and the colour is that of its mirror reflection in daylight. They and ε are means over polarisations. The film is free-standing and has that mean ε, and the sunlight is AM1.5G. The sphere is far smaller than the wavelength, and a value for a range is a mean over photon energy.", "r²SCAN misplaces the f levels of La, so the transitions from or to them are unreliable.", "The lowest plasmon is taken as the first energy at which ε₁ rises through zero with an ε₂ under 2, or under 5 if that zero is sharp. The strongest peak of energy loss can lie far higher. Over 8 eV ε₁ often grazes zero, so the plasmon can be many eV wide, and another zero could have counted. Its energy hasn't been tested against measurement."], "values": {"unscreened_plasma_energy_of_free_electrons_eV": 3.29, "least_unscreened_plasma_energy_over_polarisations_eV": 3.0, "polarisation_of_plasmon_and_onset": "across c", "lowest_plasmon_eV": 10.32, "interband_onset_eV": null, "reflectance_percent": {"450 nm": 58, "550 nm": 62, "633 nm": 65, "650 nm": 66}, "permittivity_at_633_nm": {"ε1": -9.3, "ε2": 28}, "interband_ε2": {"0.5 eV": 98, "0.75 eV": 61, "1 eV": 44, "1.25 eV": 46, "1.5 eV": 44, "2 eV": 27, "3 eV": 17, "5 eV": 9.5}, "plasmonic_quality_−ε1/ε2_at_633_nm": 0.33, "colour_CIELAB": {"L*": 83, "a*": 1, "b*": 3, "C*": 3}, "sunlight_absorbed_by_an_opaque_piece_percent": 35, "daylight_through_a_10_nm_film_percent": 17, "width_of_hyperbolic_range_eV": 0.0, "absorption_of_a_small_sphere_in_water_um2_per_um3": {"400 to 700 nm": 12, "700 to 1350 nm": 3.3}, "mean_interband_ε2_from_800_to_2500_nm": 54}, "structure": {"cell": {"a": 5.343, "c": 26.545}, "sites": [["La", "3a", 0, 0, 0], ["La", "6c", 0, 0, 0.1383], ["Rh", "3b", 0, 0, 0.5], ["Rh", "18h", 0.165, 0.835, 0.4136], ["Ir", "6c", 0, 0, 0.3319]], "relaxed_in": "r²SCAN", "starting_structure": "a calculated one from the Alexandria database"}, "ground_state": {"method": "r²SCAN", "program": "dft", "energy_above_hull_meV_per_atom": 50, "magnetic_order": "none"}, "notes_on_the_results": {"notes": ["The free electrons' plasma energy is 3.29 eV (3.4 across c and 3.0 along c). The plasmon is given for light polarised across c, where the crystal conducts best. That polarisation's ε₁ first rises through zero at 1.37 eV, but with an ε₂ of 37 that is too damped to count as a plasmon. The lowest zero that is sharp, or has little loss, is the plasmon at 10.32 eV.", "For light polarised across c, the ε₂ of the transitions between bands is already over 1 at 0.3 eV, the lowest energy that is looked at, so no onset is given. A clear window, in which it stays under 1 just above the plasmon, is looked for only where the plasmon lies under 5 eV.", "At 633 nm, depending on the polarisation, it reflects 63% across c and 69% along c, a contrast of 6 points.", "The absorption of a small sphere of it in water has no strong, clear peak between 0.5 and 5 eV, but rises to 56 μm² per μm³ by 5 eV. The sphere's plasmon needs ε₁ near −3.5 and a small ε₂.", "From 0.89 eV to 1.37 eV, ε₁ is negative for one polarisation and positive for another, and that is the widest of several such stretches. But to count as hyperbolic it has to be larger in size than ε₂ in both, and no such range is 0.05 eV wide. Within that stretch it comes nearest at 0.97 eV, where ε is −7.2 + 46i across c and 7.2 + 44i along c."]}, "run_times": {"this_property": ["r²SCAN single point with independent-particle optics (12 atoms, 256 k-points, 241 bands, k·p interpolation between the k-points): 3.9 min on 4 vCPUs (Intel Xeon)."]}}